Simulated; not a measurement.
{"formula": "FeRuIr2", "space_group": "P4/mmm", "property": "plasma frequency and Fermi velocity", "method": {"name": "r²SCAN", "program": "The DFT code and BoltzTraP2 26.3.1", "known_error": "In our tests on 28 metals, its plasma frequencies missed the measured ones by 13% in the median and were mostly too high, most of all in the magnets Fe and FeSn, at 1.7 and 2.6 times the measured."}, "notes": ["BoltzTraP2 interpolated the bands from 525 irreducible k-points. The sums over the Fermi surface are at 300 K, without spin–orbit coupling. The plasma frequency is Drude's, unscreened. All electrons are taken to have one mean free path λ, which isn't calculated. Correlations that make electrons heavier are left out.", "These are the figures of the magnetic order that is given, and can change much with that order.", "The remaining notes are on the crystal's structure and ground state.", "r²SCAN puts the magnetic metals Cr, Fe and Co too low in energy beside many of their compounds, so one that has been made can seem unstable, most of all where that element is among its competing phases.", "r²SCAN can give a metal moments that are too large, or that the real one lacks, and can choose the wrong order."], "values": {"plasma_frequency_eV": 5.05, "rms_fermi_velocity_1e5_m_per_s": 4.42, "resistivity_times_mean_free_path_1e-16_ohm_m2": 9.2, "lowest_plasma_frequency_eV": 3.0, "highest_plasma_frequency_eV": 5.81, "resistivity_times_mean_free_path_along_best_axis_1e-16_ohm_m2": 7.17, "resistivity_times_mean_free_path_along_worst_axis_1e-16_ohm_m2": 21.1}, "structure": {"cell": {"a": 2.71, "c": 7.373}, "sites": [["Fe", "1a", 0, 0, 0], ["Ru", "1b", 0, 0, 0.5], ["Ir", "2h", 0.5, 0.5, 0.2443]], "relaxed_in": "r²SCAN", "starting_structure": "a calculated one from the Alexandria database"}, "ground_state": {"method": "r²SCAN", "program": "dft", "energy_above_hull_meV_per_atom": 47, "magnetic_order": "antiferromagnetic"}, "notes_on_the_results": {"notes": ["The plasma frequency is 5.81 eV in the ab plane and 3.00 along c, with a root mean square of 5.05. On their own k-mesh, these sums have 0.68 states per eV and atom at the Fermi level.", "The resistivity times λ is 7.17 × 10⁻¹⁶ Ω m² in the ab plane and 21.1 along c, with a harmonic mean of 9.20."]}, "run_times": {"this_property": ["r²SCAN single point with band energies, 5 runs (8 atoms, 800 k-points, spin-polarised): from 10 s (bands at 87 k-points) to 26 s (bands at 320 k-points) on 16 vCPUs (AMD EPYC), summing to 99 s.", "BoltzTraP2, band interpolation and Boltzmann transport, 3 runs (8 atoms, 22 bands): from 8 s (180 irreducible k-points) to 19 s (525 irreducible k-points) on 4 vCPUs (AMD EPYC), summing to 36 s.", "Together these used 29 vCPU-minutes."]}}